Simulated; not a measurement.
{"formula": "La(CO3)F", "space_group": "P-62m", "property": "point defect", "of": {"defect": "N on O's site", "site": ["O", "6i", 0.6853, 0, 0.2715]}, "method": {"name": "r²SCAN supercell at one k-point, searched from several starting structures in PBEsol, corrected for its size, and set against HSE06's band edges", "program": "VASP 6.6.1, with our DFT code for the band edges and the permittivity, and pydefect 0.10.1 for the correction", "known_error": "Twenty-four acceptors' levels were 0.26 eV from measured ones on average, and mostly too deep; formation energies were 0.5 eV off for Schottky and Frenkel pairs, nearly all in halides, and a like calculation of neutral oxygen vacancies was 0.8 eV off."}, "notes": ["Only the nearest neighbours are listed, so longer bonds may be left out.", "The remaining notes are on the crystal's structure and ground state.", "The gap in r²SCAN is typically 20 to 30% too narrow, by our tests."], "caution": "Some of these results are doubtful; see the notes after them.", "structure": {"cell": {"a": 7.254, "c": 4.922}, "sites": [["La", "3f", 0.3271, 0, 0], ["C", "3g", 0.6015, 0, 0.5], ["O", "3g", 0.4231, 0, 0.5], ["O", "6i", 0.6853, 0, 0.2715], ["F", "1a", 0, 0, 0], ["F", "2c", "1/3", "2/3", 0]], "relaxed_in": "r²SCAN", "starting_structure": "a calculated one from the Materials Project"}, "values": {"stable_charges": null, "transition_levels": null, "formation_energy_with_fermi_level_at_valence_band_top_eV": null, "formation_energy_with_fermi_level_in_mid_gap_eV": null}, "ground_state": {"method": "r²SCAN", "program": "our DFT code", "energy_above_hull_meV_per_atom": 0, "magnetic_order": "none"}, "notes_on_the_results": {"notes": ["Charges from +1 to −1 were calculated, in a supercell of 108 atoms whose images lie 9.8 Å apart. There, at one mean-value k-point, away from Γ, VASP relaxed ten defect structures with PBEsol, and then, with r²SCAN, the best at each charge that the defect held. A relaxation stops, often at its first step in the second functional, once it is predicted to gain under 4 meV more in the first or 8 meV in the second, and that gain is counted. One that runs out of steps may have up to 50 meV left. The size correction (after Kumagai and Oba) uses a static permittivity of 12.6 to 13.6 by axis. Of two sites it is on the one that is lowest at a charge of −1, by 0.05 eV in PBEsol. Its other charges were started only there, and on another site its levels may differ.", "The band edges are HSE06's, by our DFT code, 6.8 eV apart. Aligned by the mean electrostatic potential, HSE06's valence-band top lies 0.85 eV below r²SCAN's, and its conduction-band bottom 1.06 eV above r²SCAN's, whose gap is 4.93 eV with the supercell's settings. Unless it is said below, a deep level stays put while those edges move, so its depth changes by that edge's shift.", "The defect's levels aren't settled, since at a charge of +1 the whole cell rearranged. Started from the same rearrangement, the perfect supercell falls by 0.46 eV in PBEsol, so at the search's rough settings the crystal itself isn't stable.", "The study goes on without counting those runs of the defect, so none of the numbers below is settled. As the Fermi level rises through the gap, the defect's charge goes from +1 to 0, then −1. (+1/0) lies 0.50 eV above the valence-band top and 6.34 eV below the conduction-band bottom. (0/−1) lies 2.72 eV above the valence-band top and 4.12 eV below the conduction-band bottom.", "At a charge of −1, it has 1 C at 1.29 Å, where O had 1 C at 1.28 Å. At a charge of 0, with one unpaired electron and 74% of the atoms' spin on one N, it has 1 C at 1.31 Å, where O had 1 C at 1.28 Å, and lies 0.3 Å off the site. At a charge of +1, it has 1 C at 1.29 Å, where O had 1 C at 1.28 Å, and lies 0.4 Å off the site.", "Formation energy, not settled: 1.92 eV with the Fermi level in mid-gap (2.12 eV at the valence-band top and −1.50 eV at the conduction-band bottom), under the conditions of growth that favour the defect most, with chemical potentials, counted from the elements at 0 K, of −1.03 eV for N and −2.56 eV for O, in equilibrium with elemental C, N₂ gas at 1000 K and 1 bar and solid LaOF from the Materials Project. Where the energy is below zero, the defect would form until it had moved the Fermi level.", "At a charge of 0 the defect can capture an electron from the conduction-band bottom, which frees 4.12 eV. Its luminescence isn't settled, since its levels aren't, so these numbers are only for information. The atoms then move, by 5.0 amu^½ Å in mass-weighted distance, and give 1.49 eV to phonons, so the emission peaks at 2.63 eV. Of that relaxation, 0.45 eV is the correction for the cell's size, mostly for the ions' polarisation beyond it. The motion and its forces are only those within the cell. By the forces that set off that motion, the phonons' mean energy is 79 meV, and so the Huang–Rhys factor is 19. That makes the band 0.81 eV wide at half its height in the cold, and 0.85 eV at 300 K. The two states' parabolas cross 1.2 eV up, which is the classical barrier to capture without light. Any error in HSE06's gap passes into these energies.", "At a charge of +1 at least one starting structure didn't settle, or rearranged the whole cell, and is left out. Much of the conduction-band bottom lies on La, whose 4f levels r²SCAN misplaces, so the defect's levels are less sure than usual. (+1/0) lies inside r²SCAN's own valence band, and is in the gap only if it really stays put while that edge moves to HSE06's.", "These further numbers aren't settled. Another state at a charge of +1 isn't counted, since the whole cell rearranged. If it is counted, then by r²SCAN's own states, at +1, 0 and −1, (+1/0) lies 0.55 eV above the valence-band top. A rearranged cell's energy may include the 0.46 eV that the perfect supercell gains too."]}, "run_times": {"this_property": ["Our DFT code, r²SCAN single point (18 atoms, 80 k-points): 11 s on 4 vCPUs (AMD EPYC).", "Our DFT code, HSE06 single point with band energies (18 atoms, 36 k-points, bands at 2 k-points): 55 s on 16 vCPUs (AMD EPYC).", "Our DFT code, r²SCAN single point with band energies (18 atoms, 96 k-points, bands at 4 k-points): 11 s on 4 vCPUs (AMD EPYC).", "Our DFT code, r²SCAN DFPT Γ-point phonons, permittivity and Born charges with their ground state (18 atoms, 80 k-points, further k-points of its own for the field's response): 50 s on 16 vCPUs (AMD EPYC).", "pydefect, finite-size charge corrections, 13 runs: 2 to 4 s each on 4 vCPUs, summing to 32 s.", "Its runs, timed or not, include those on the perfect crystal, and any on an element, but not those behind its hull of competing phases."]}}